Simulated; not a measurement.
{"formula": "C6H4Br2S3", "space_group": "P2_1/c", "property": "orbital make-up of the electronic states", "method": {"name": "r²SCAN+rVV10, with Löwdin's projections of the states", "program": "our DFT code", "known_error": "In our tests on 61 crystals, our DFT code and VASP agreed within 0.05 eV on a centre and 1 point on a share nine times in ten, but another choice of orbitals often changes a share by 10 to 60% of itself, and typically moves a centre by 0.1 eV, or by 0.3 for an early metal's d and 0.7 for a metal's p."}, "notes": ["Our DFT code projects the states on free atoms' orbitals, made orthogonal by Löwdin's method, and our own script averages over energy, so counts and shares are approximate.", "A shell's centre is the mean energy of the middle 80% of its filled states, over all its element's atoms, and its marks are the means around their 10% and 90% points. Its count includes its share of the bonds, so a formally empty shell has one too.", "Energies are from the valence-band top, and states are counted down to −12 eV, or −17 for C 2p, S 3p and Br 4p. A shell may have gaps between its marks, so its centre is a mean and needn't be a level. Weight in a distant band can pull a mark far out, and the centre too.", "The shares of the highest filled and the lowest empty state are means over any states that are degenerate with them. Those within 0.3 eV can differ, since a flatter band nearby can outweigh that state.", "The rest of the states lies in shells that aren't named, such as most elements' outer s, or in no orbital, as between the atoms.", "These states are calculated without spin–orbit coupling, which would split Br 4p.", "The remaining notes are on the crystal's structure and ground state.", "In a crystal of molecules, the gap in r²SCAN+rVV10 was typically 35 to 45% narrower than by G₀W₀ in our tests."], "structure": {"cell": {"a": 13.021, "b": 5.078, "c": 16.497, "beta": 123.68}, "sites": [["C", "4e", 0.0186, 0.2493, 0.1378], ["C", "4e", 0.0991, 0.2431, 0.0982], ["C", "4e", 0.2174, 0.0635, 0.31], ["C", "4e", 0.256, 0.5766, 0.7557], ["C", "4e", 0.2856, 0.5104, 0.9063], ["C", "4e", 0.35, 0.7496, 0.8139], ["H", "4e", 0.0362, 0.5698, 0.3797], ["H", "4e", 0.0444, 0.5829, 0.8929], ["H", "4e", 0.0412, 0.2635, 0.5185], ["H", "4e", 0.1572, 0.0819, 0.6203], ["S", "4e", 0.1052, 0.1904, 0.7675], ["S", "4e", 0.194, 0.5496, 0.6309], ["S", "4e", 0.393, 0.7515, 0.4326], ["Br", "4e", 0.2808, 0.1488, 0.5065], ["Br", "4e", 0.4253, 0.5153, 0.2749]], "relaxed_in": "r²SCAN+rVV10", "starting_structure": "a measured one from the Crystallography Open Database"}, "values": {"filled_shells": {"C 2p": {"electrons_per_atom": 3.1, "centre_eV": null, "lower_mark_eV": null, "upper_mark_eV": -1.9}, "H 1s": {"electrons_per_atom": 0.6, "centre_eV": -6.13, "lower_mark_eV": -10.2, "upper_mark_eV": -3.0}, "S 3p": {"electrons_per_atom": 4.0, "centre_eV": -3.75, "lower_mark_eV": null, "upper_mark_eV": -0.4}, "Br 4p": {"electrons_per_atom": 5.0, "centre_eV": -3.44, "lower_mark_eV": -6.7, "upper_mark_eV": -1.9}}, "shares_within_0.3_eV_of_the_valence_band_top_percent": {"S 3p": 44, "C 2p": 39, "Br 4p": 14, "H 1s": 1, "the rest": 2}, "shares_within_0.3_eV_of_the_conduction_band_bottom_percent": {"C 2p": 45, "Br 4p": 17, "S 3p": 15, "H 1s": 1, "the rest": 23}, "shares_of_the_highest_filled_state_percent": {"S 3p": 68, "C 2p": 25, "Br 4p": 4, "H 1s": 1, "the rest": 2}, "shares_of_the_lowest_empty_state_percent": {"C 2p": 51, "S 3p": 15, "Br 4p": 14, "H 1s": 1, "the rest": 20}}, "ground_state": {"method": "r²SCAN+rVV10", "program": "our DFT code", "energy_above_hull_meV_per_atom": 226, "magnetic_order": "none"}, "notes_on_the_results": {"notes": ["Part of C 2p lies far down, among the s bands, which pull its lower mark down to −12.8 eV, and can pull its centre too, which comes out at −6.35 eV, so neither is given as a value.", "Part of S 3p lies far down, among the s bands, which pull its lower mark down to −8.5 eV, so that isn't given as a value."]}, "run_times": {"this_property": ["Our DFT code, r²SCAN+rVV10 single point with density of states (60 atoms, 45 k-points, 220-point k-mesh for the density of states): 3.5 min on 16 vCPUs (Intel Xeon)."]}}